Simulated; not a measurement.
{"formula": "MnAl2Te4", "space_group": "P-42m", "property": "magnetic ordering temperature, exchange couplings and magnons", "method": {"name": "r²SCAN+rVV10 fit to collinear orders' energies, with a classical Monte Carlo", "program": "The DFT code and UppASD 6.0.2", "known_error": "On insulators in our tests, it came within a quarter of the measured ordering temperature for 8 of 17, and was mostly too high."}, "notes": ["The couplings are from the energies of collinear orders, with the relaxed crystal held. 14 runs were made, in cells of up to 28 atoms. The k-meshes have 12 to 32 points.", "The Curie–Weiss temperature is much rougher than an ordering temperature, and can have the wrong sign where couplings compete.", "A coupling's neighbours are the number of such pairs that an atom of its first site has, on average.", "With the same couplings, quantum spins S would have mean-field and Curie–Weiss temperatures (S + 1)/S times as large as these classical ones.", "For Cr, Mn, Fe and Ni, r²SCAN's couplings are about 1.2 to 2.2 times too strong (judging by Alaei et al., arXiv:2504.15764). Classical spins order too low, which partly hides that in the temperature.", "The values leave out spin–orbit coupling.", "The remaining notes are on the crystal's structure and ground state.", "Without a U, the gap in r²SCAN+rVV10 of a compound with moments on an open d shell can be several times too narrow.", "r²SCAN+rVV10 can choose the wrong magnetic order, or give one to a crystal that really has none."], "caution": "Some of these results are doubtful; see the notes after them.", "values": {"neel_temperature_K": 27, "mean_field_temperature_K": 35, "curie_weiss_temperature_K": -53, "model_keeps_the_order": true, "magnon_bandwidth_meV": 4.5, "mean_spins_with_what_they_induce_μB": {"Mn": 5.0}, "chief_couplings": [{"pair": "Mn–Mn", "distance_Å": 5.93, "neighbours": 4, "spins": "opposed", "J_meV": -1.0}, {"pair": "Mn–Mn", "distance_Å": 8.39, "neighbours": 4, "spins": "parallel", "J_meV": -0.59}, {"pair": "Mn–Mn", "distance_Å": 8.6, "neighbours": 8, "spins": "opposed", "J_meV": -0.91}]}, "structure": {"cell": {"a": 5.929, "c": 6.23}, "sites": [["Mn", "1a", 0, 0, 0], ["Al", "2f", 0.5, 0, 0.5], ["Te", "4n", 0.2685, 0.2685, 0.2437]], "relaxed_in": "r²SCAN+rVV10", "starting_structure": "a calculated one from the Alexandria database"}, "ground_state": {"method": "r²SCAN+rVV10", "program": "dft", "energy_above_hull_meV_per_atom": 10, "magnetic_order": "antiferromagnetic"}, "notes_on_the_results": {"notes": ["They are fitted to E = −Σ J e·e over pairs of unit vectors, so a positive J favours parallel spins. There are 4 couplings, out to 8.6 Å, which take in those of longer bonds. Of the couplings, 1 is too small to tell from none, and taken as none. The fit misses the energies by 0.21 meV per spin, where those energies span 11 meV per spin. So large a misfit could hide weak couplings that matter, so the results are rough.", "All of one atom's couplings add up to: Mn +8.98 meV. In such a sum each counts as positive where it favours this order. In the model, parallel spins lie 11 meV per spin above this order, with the structure held.", "In the model this order is stable against every small turn, so no spiral, canting or other order lies lower.", "The order's stiffness depends on distant couplings, which stand in for all longer ones, so the Monte Carlo's figure is rough.", "The magnons are from linear spin-wave theory without anisotropy, and long waves travel at 3.4 km/s in the fastest direction and 2.2 in the slowest. But the long waves depend too much on distant couplings for that to be given as a value.", "The remaining notes are on the crystal's structure and ground state.", "The crystal lies 10 meV per atom above another structure of this formula, one built by analogy with a form of MnIn₂Te₄, in space group I-4."]}, "run_times": {"this_property": ["r²SCAN+rVV10 single point, 10 runs (14 atoms, spin-polarised): from 16 s (32 k-points) to 23 s (24 k-points) on 4 vCPUs (AMD EPYC), summing to 3.1 min.", "r²SCAN+rVV10 single point, 4 runs (28 atoms, spin-polarised): from 8 s (16 k-points) to 18 s (12 k-points) on 16 vCPUs (AMD EPYC), summing to 47 s.", "UppASD, classical Heisenberg Monte Carlo temperature scan with the model's ground state and spin waves (2 spins and 16 couplings per cell, supercells of some thousands of spins): 19 s on 16 vCPUs (AMD EPYC).", "Together these used 30 vCPU-minutes."]}}